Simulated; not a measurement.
{"formula": "La5Sn2", "space_group": "C2/c", "property": "plasma frequency and Fermi velocity", "method": {"name": "r²SCAN", "program": "The DFT code and BoltzTraP2 26.3.1", "known_error": "In our tests on 28 metals, its plasma frequencies missed the measured ones by 13% in the median and were mostly too high, most of all in the magnets Fe and FeSn, at 1.7 and 2.6 times the measured."}, "notes": ["BoltzTraP2 interpolated the bands from 946 irreducible k-points. The sums over the Fermi surface are at 300 K, without spin–orbit coupling. The plasma frequency is Drude's, unscreened. All electrons are taken to have one mean free path λ, which isn't calculated. Correlations that make electrons heavier are left out."], "values": {"plasma_frequency_eV": 1.74, "rms_fermi_velocity_1e5_m_per_s": 1.93, "resistivity_times_mean_free_path_1e-16_ohm_m2": 33.8, "lowest_plasma_frequency_eV": 1.63, "highest_plasma_frequency_eV": 1.83, "resistivity_times_mean_free_path_along_best_axis_1e-16_ohm_m2": 30.9, "resistivity_times_mean_free_path_along_worst_axis_1e-16_ohm_m2": 37.0}, "structure": {"cell": {"a": 16.727, "b": 6.11, "c": 9.279, "beta": 95.59}, "sites": [["La", "4e", 0, 0.2327, 0.25], ["La", "8f", 0.1094, 0.3023, 0.9399], ["La", "8f", 0.2227, 0.0829, 0.3249], ["Sn", "8f", 0.0937, 0.2025, 0.5906]], "relaxed_in": "r²SCAN", "starting_structure": "a calculated one from the Alexandria database"}, "ground_state": {"method": "r²SCAN", "program": "dft", "energy_above_hull_meV_per_atom": 51, "magnetic_order": "none"}, "notes_on_the_results": {"notes": ["The plasma frequency is 1.83 eV at 2° from [10−1], 1.75 along b and 1.63 at 26° from the normal to the ab plane, with a root mean square of 1.74. On their own k-mesh, these sums have 1.05 states per eV and atom at the Fermi level.", "The resistivity times λ is 30.9 × 10⁻¹⁶ Ω m² at 16° from a, 34.1 along b and 37.0 at 16° from the normal to the ab plane, with a harmonic mean of 33.8."]}, "run_times": {"this_property": ["r²SCAN single point with band energies, 7 runs (14 atoms, 120 k-points): from 17 s (bands at 50 k-points) to 89 s (bands at 946 k-points) on 16 vCPUs, summing to 5.9 min.", "BoltzTraP2, band interpolation and Boltzmann transport, 4 runs (14 atoms, 10 bands): from 3 s (348 irreducible k-points) to 5 s (946 irreducible k-points) on 4 vCPUs (Intel Xeon), summing to 16 s.", "Together these used 95 vCPU-minutes."]}}